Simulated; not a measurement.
{"formula": "PtRhF6", "space_group": "P-1", "property": "Bader charges", "method": {"name": "r²SCAN, with Bader's analysis of the density", "program": "our DFT code", "known_error": "In our tests on over 100 crystals, our DFT code's and VASP's mean charges of an element differed by 0.01 e in the median, and by about 0.3 e at most, in perchlorates, where our DFT code's match a calculation with all the electrons."}, "notes": ["A Bader charge is not an oxidation state: in a salt it's usually smaller, and in an alloy it also counts how the atoms share the space.", "Our own script averages the atoms' charges, and gives any maximum of the density on a bond between two like atoms of a non-metal or metalloid to those atoms.", "The values leave out spin–orbit coupling.", "The remaining notes are on the crystal's structure and ground state.", "The magnetic orders were compared without spin–orbit coupling, which is strong on Pt, and can change which is lowest.", "r²SCAN can choose the wrong magnetic order, or give one to a crystal that really has none."], "caution": "The crystal's structure or ground state is in some doubt; see the notes after the results.", "structure": {"cell": {"a": 4.894, "b": 4.965, "c": 5.338, "alpha": 65.05, "beta": 89.81, "gamma": 60.94}, "sites": [["Pt", "1a", 0, 0, 0], ["Rh", "1f", 0.5, 0, 0.5], ["F", "2i", 0.0896, 0.165, 0.2525], ["F", "2i", 0.2473, 0.1705, 0.7502], ["F", "2i", 0.4338, 0.4654, 0.2641]], "relaxed_in": "r²SCAN", "starting_structure": "a calculated one from the Alexandria database"}, "values": {"mean_charges_e": {"Pt": 1.7, "Rh": 1.72, "F": -0.57}, "mean_basin_volumes_Å3": {"Pt": 14.4, "Rh": 11.8, "F": 12.2}}, "ground_state": {"method": "r²SCAN", "program": "our DFT code", "energy_above_hull_meV_per_atom": 36, "magnetic_order": "antiferromagnetic", "kind_of_order_is_decided_in_this_method": false}, "notes_on_the_results": {"notes": ["The remaining notes are on the crystal's structure and ground state.", "The crystal's relaxation began in space group R-3 with 8 atoms in the primitive cell, and didn't keep that symmetry.", "The magnetic order is undecided, since the states that were compared may fill their orbitals differently.", "Against the structure on which the magnetic orders were first compared, the lowest one's relaxation strains the crystal by up to 3.7% and shifts atoms by up to 0.12 Å.", "Without a U, the gap in r²SCAN of a compound with moments on an open d shell can be several times too narrow."]}, "run_times": {"this_property": ["Our DFT code, r²SCAN single point with Bader charges (32 atoms, 256 k-points, spin-polarised): 2.3 min on 16 vCPUs (AMD EPYC)."]}}